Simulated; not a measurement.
{"formula": "Zn3Ga2Sn", "space_group": "C2/m", "property": "electric field gradients and quadrupole couplings", "method": {"name": "r²SCAN", "program": "dft", "known_error": "In our tests on 74 crystals, 83 quadrupole couplings of various elements lay typically 10% from the measured ones, and within 25% four times in five, though small ones can be far off."}, "notes": ["The gradients are for atoms at rest. Vzz is the tensor's principal value of largest size. A coupling is the size of eQVzz/h, for the isotope's tabulated quadrupole moment Q (Stone, IAEA, INDC(NDS)-0833, 2021). A site's number counts its element's sites in the structure's order.", "Spin–orbit coupling is left out, which can move the gradients at and beside Sn. In our tests it moved some heavy elements' by next to nothing, and Bi's in Bi₂Se₃ by over half.", "The remaining notes are on the crystal's structure and ground state.", "r²SCAN puts grey tin, the reference for Sn, about 0.1 eV per atom too far below white tin, the metal (against the real difference in Mehl et al., arXiv:2010.07168). So a metal's formation energy can be about 0.1 eV too high for each Sn atom, as our fit to measured intermetallics also finds, with a wide scatter. That changes its energy above the hull only where elemental Sn is a competing phase."], "caution": "Some of these results are doubtful; see the notes after them.", "structure": {"cell": {"a": 11.819, "b": 3.876, "c": 10.765, "beta": 115.78}, "sites": [["Zn", "4i", 0.049, 0, 0.4064], ["Zn", "4i", 0.2908, 0, 0.5972], ["Zn", "4i", 0.3758, 0, 0.4026], ["Ga", "4i", 0.2094, 0, 0.7891], ["Ga", "4i", 0.5241, 0, 0.7856], ["Sn", "4i", 0.1273, 0, 0.009]], "relaxed_in": "r²SCAN", "starting_structure": "a calculated one from the Alexandria database"}, "values": {"sites": {"Zn1": {"Vzz_1e21_V_per_m2": -1.02, "asymmetry": 0.47, "isotope": "67Zn", "quadrupole_coupling_size_MHz": 3.01, "highest_NQR_line_MHz": 0.868}, "Zn2": {"Vzz_1e21_V_per_m2": 1.53, "asymmetry": 0.53, "isotope": "67Zn", "quadrupole_coupling_size_MHz": 4.52, "highest_NQR_line_MHz": 1.29}, "Zn3": {"Vzz_1e21_V_per_m2": 1.44, "asymmetry": 0.43, "isotope": "67Zn", "quadrupole_coupling_size_MHz": 4.26, "highest_NQR_line_MHz": 1.23}, "Ga1": {"Vzz_1e21_V_per_m2": 2.13, "asymmetry": 0.92, "Vzz_axis": "at 65° to its shortest bond (to Zn)", "isotope": "69Ga", "quadrupole_coupling_size_MHz": 8.8, "highest_NQR_line_MHz": 4.99}, "Ga2": {"Vzz_1e21_V_per_m2": -3.52, "asymmetry": 0.9, "Vzz_axis": "at 28° to its shortest bond (to Zn)", "isotope": "69Ga", "quadrupole_coupling_size_MHz": 14.5, "highest_NQR_line_MHz": 8.2}, "Sn": {"Vzz_1e21_V_per_m2": -3.88, "asymmetry": 0.32}}}, "ground_state": {"method": "r²SCAN", "program": "dft", "energy_above_hull_meV_per_atom": 105, "magnetic_order": "none"}, "notes_on_the_results": {"notes": ["By Löwdin's projections, Ga1's p orbital along the axis of Vzz holds 0.77 electrons, and the two across it 0.86 each on average; Ga2's p orbital along the axis of Vzz holds 0.92 electrons, and the two across it 0.75 each on average. These counts move charge from anions to cations, so they compare only between sites with like neighbours, and to about 0.03 electron. In our tests an imbalance of under 0.2 electron followed the gradient poorly.", "At Zn1, Zn2, Zn3 and Sn, a coarser mesh of k-points may change the gradient by up to a quarter, or by 0.04 × 10²¹ V/m² where it is small.", "Where the asymmetry is near 1, Vzz's sign and axis say little.", "The remaining notes are on the crystal's structure and ground state.", "The crystal's relaxation moved far from the starting structure."]}, "run_times": {"this_property": ["r²SCAN single point with electric field gradients, 2 runs (12 atoms): 16 s (432 k-points) and 29 s (972 k-points) on 16 vCPUs (AMD EPYC).", "r²SCAN single point (12 atoms, 432 k-points): 38 s on 16 vCPUs (Intel Xeon).", "Together these used 22 vCPU-minutes."]}}